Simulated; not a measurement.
{"formula": "La2ZnPdO6", "space_group": "P2_1/c", "property": "point defect", "of": {"defect": "interstitial O"}, "method": {"name": "r²SCAN supercell at one k-point, searched from several starting structures in PBEsol, corrected for its size, and set against HSE06's band edges", "program": "VASP 6.6.1, with our DFT code for the band edges and the permittivity, and pydefect 0.10.1 for the correction"}, "notes": ["Charges from 0 to −2 were calculated, in a supercell of 80 atoms whose images lie 11.2 Å apart. There, at one mean-value k-point, away from Γ, VASP relaxed nine defect structures with PBEsol, and then, with r²SCAN, the best at each charge that the defect held. A relaxation stops, often at its first step in the second functional, once it is predicted to gain under 4 meV more in the first or 8 meV in the second, and that gain is counted. One that runs out of steps may have up to 50 meV left. The size correction (after Kumagai and Oba) uses a static permittivity of 22 to 23 by axis.", "The remaining notes are on the crystal's structure and ground state.", "The gap of an oxide of Zn, Cd, In or tetravalent Sn in r²SCAN is often half the real one."], "caution": "Some of these results are doubtful; see the notes after them.", "structure": {"cell": {"a": 5.583, "b": 5.652, "c": 9.673, "beta": 125.22}, "sites": [["La", "4e", 0.2594, 0.0451, 0.7496], ["Zn", "2a", 0, 0, 0], ["Pd", "2d", 0.5, 0, 0.5], ["O", "4e", 0.169, 0.0186, 0.253], ["O", "4e", 0.2573, 0.7064, 0.0448], ["O", "4e", 0.3409, 0.213, 0.0456]], "relaxed_in": "r²SCAN", "starting_structure": "a calculated one from the Alexandria database"}, "values": {"host_band_gap_eV": 2.94, "stable_charges": [0, -2], "further_charges_may_be_stable": true, "transition_levels": [{"charges": "0/-2", "above_valence_band_eV": 2.91, "below_conduction_band_eV": 0.03}], "formation_energy_with_fermi_level_at_valence_band_top_eV": {"0": 2.67, "-1": 5.83, "-2": 8.49}, "formation_energy_with_fermi_level_in_mid_gap_eV": 2.67, "growth_for_these_energies": {"chemical_potentials_from_elements_at_0_K_eV": {"O": -0.95}, "in_equilibrium_with": ["solid ZnO from the Materials Project", "solid La₂Pd₂O₅ from the Materials Project", "solid La₂O₃ from the Materials Project"]}, "capture_of_a_carrier": {"charge_before": -2, "captures": "hole", "zero_phonon_line_eV": 2.66, "relaxation_energy_eV": 1.11, "mean_phonon_energy_meV": 45, "huang_rhys_factor": 24.7, "classical_barrier_to_nonradiative_capture_eV": 0.54, "emission_peak_if_radiative_eV": 1.55, "emission_width_at_300_K_eV": 0.63}}, "ground_state": {"method": "r²SCAN", "program": "our DFT code", "energy_above_hull_meV_per_atom": 0, "magnetic_order": "none"}, "notes_on_the_results": {"notes": ["Aligned by the mean electrostatic potential, HSE06's valence-band top lies 0.97 eV below r²SCAN's, and its conduction-band bottom 0.30 eV above r²SCAN's, whose gap is 1.67 eV with the supercell's settings. Unless it is said below, a deep level stays put while those edges move, so its depth changes by that edge's shift.", "The level (0/−2) takes more than one electron at once (negative U), and there the charge −1 lies 0.25 eV higher.", "At a charge of −2, it has 1 Zn at 1.93 Å, 2 La at 2.10 to 2.24 Å and 1 O at 2.32 Å, and one O atom has moved 0.8 Å away from it. At a charge of 0, it has 1 O at 1.43 Å.", "By these energies the crystal can't form from O₂ at 1000 K and 1 bar (−1.10 eV for O), so the growth that needs the least of that gas is taken, whether or not it is the best. From its element at 0 K, whatever else that would form, it costs 0.95 eV less.", "At a charge of −2 the defect can capture a hole from the valence-band top, which frees 2.66 eV. The atoms then move, by 4.5 amu^½ Å in mass-weighted distance, and give 1.11 eV to phonons, so the emission peaks at 1.55 eV. Of that relaxation, 0.20 eV is the correction for the cell's size, mostly for the ions' polarisation beyond it. The motion and its forces are only those within the cell. By the forces that set off that motion, the phonons' mean energy is 45 meV, and so the Huang–Rhys factor is 25. That makes the band 0.53 eV wide at half its height in the cold, and 0.63 eV at 300 K. The two states' parabolas cross 0.54 eV up, which is the classical barrier to capture without light. Any error in HSE06's gap passes into these energies. This capture is at the level (−1/−2), 2.66 eV above the valence-band top and 0.28 eV below the conduction-band bottom. That isn't among the levels above, since the state at a charge of −1 misses being stable by 0.25 eV where it comes nearest. In that state, with one unpaired electron and 85% of the atoms' spin on two O, it has 1 Zn at 1.91 Å, 1 O at 1.95 Å and 2 La at 2.31 Å, and one O atom has moved 0.8 Å away from it. Stiff modes rule the phonons' mean energy, so the Huang–Rhys factor is a lower bound. The hole is taken from its band's edge, though by this method it first traps itself in this crystal, by perhaps 0.15 eV, which would lower the zero-phonon line by as much. In our tests in GaN, this method's emission peaks were 0.15 to 0.9 eV too low.", "No run was made at a positive charge, since the search stops where PBEsol shows no level of the defect's own for more holes, so such a state isn't ruled out. That near the conduction-band bottom, and at so high a charge, (0/−2) may not lie in the gap at all, given the error of the correction for the cell's size. Not every starting structure settled in the search for a distortion that traps a hole at a charge of −2, so a lower state at a charge of −1 may have been missed.", "These further numbers aren't settled. At a charge of −1 the search for a trapped hole found one that is bound by 1.78 eV, but its level reached the gap's other edge, where this method can't follow it. The distortion that traps the hole costs 0.43 eV, so that its light would peak at 0.73 eV.", "The level (0/−2) lies inside r²SCAN's own conduction band, and would leave the gap if it moved with that edge to HSE06's. By this method, the last electron at a charge of −2 is bound hardly more deeply, if at all, than one that traps itself in the perfect crystal, which gains perhaps 0.21 eV with its self-interaction avoided. So it may belong or pass to the host, and that charge may not be stable. Each charge's spin was chosen at a k-point that splits degenerate levels, and in PBEsol unless another came close there, so a higher one may be the true one. Only its likeliest places were calculated, so a lower one may have been missed. Only the nearest neighbours are listed, so longer bonds may be left out. In such a compound of Pd, HSE06's gap may be too wide as well as too narrow, and the levels' depths err with it. The edges' error also passes into the formation energies of charged states, and of those with a shallow or localised carrier."], "on_the_method": {"known_error": "This sort of defect wasn't checked systematically, but donors' levels deeper than 0.1 eV were 0.4 eV from measured ones on average, and anion vacancies' 0.6 eV; formation energies were 0.5 eV off for Schottky and Frenkel pairs, nearly all in halides, and a like calculation of neutral oxygen vacancies was 0.8 eV off."}}, "run_times": {"this_property": ["Our DFT code, r²SCAN single point (20 atoms, 36 k-points): 16 s on 4 vCPUs (Intel Xeon).", "Our DFT code, HSE06 single point (20 atoms, 32 k-points): 1.9 min on 16 vCPUs (Intel Xeon).", "Our DFT code, r²SCAN single point with band energies (20 atoms, 72 k-points, bands at 4 k-points): 24 s on 4 vCPUs (Intel Xeon).", "Our DFT code, r²SCAN DFPT Γ-point phonons, permittivity and Born charges with their ground state (20 atoms, 75 k-points, further k-points of its own for the field's response): 82 s on 16 vCPUs (Intel Xeon).", "pydefect, finite-size charge corrections, 17 runs: 1 to 3 s each on 4 vCPUs (AMD EPYC), summing to 33 s.", "Its runs, timed or not, include those on the perfect crystal, and any on an element, but not those behind its hull of competing phases."]}}